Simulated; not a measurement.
{"formula": "Sr4GeSb", "space_group": "C2/c", "property": "plasma frequency and Fermi velocity", "method": {"name": "r²SCAN", "program": "The DFT code and BoltzTraP2 26.3.1", "known_error": "In our tests on 28 metals, its plasma frequencies missed the measured ones by 13% in the median and were mostly too high, most of all in the magnets Fe and FeSn, at 1.7 and 2.6 times the measured."}, "notes": ["BoltzTraP2 interpolated the bands from 7385 irreducible k-points. The sums over the Fermi surface are at 300 K, without spin–orbit coupling. The plasma frequency is Drude's, unscreened. All electrons are taken to have one mean free path λ, which isn't calculated. Correlations that make electrons heavier are left out.", "These are the figures of the magnetic order that is given, and can change much with that order."], "caution": "Some of these results are doubtful; see the notes after them.", "structure": {"cell": {"a": 10.237, "b": 14.603, "c": 7.328, "beta": 123.26}, "sites": [["Sr", "8f", 0.1182, 0.1763, 0.0967], ["Sr", "8f", 0.2065, 0.4398, 0.2771], ["Ge", "4e", 0, 0.9985, 0.25], ["Sb", "4e", 0, 0.6356, 0.25]], "relaxed_in": "r²SCAN", "starting_structure": "a calculated one from the Alexandria database"}, "values": {"plasma_frequency_eV": 1.78, "rms_fermi_velocity_1e5_m_per_s": 4.45, "resistivity_times_mean_free_path_1e-16_ohm_m2": 81.1, "lowest_plasma_frequency_eV": 0.39, "highest_plasma_frequency_eV": 3.01, "resistivity_times_mean_free_path_along_best_axis_1e-16_ohm_m2": 30.0, "resistivity_times_mean_free_path_along_worst_axis_1e-16_ohm_m2": 833, "spin_polarisation_of_current_percent": 12}, "ground_state": {"method": "r²SCAN", "program": "dft", "energy_above_hull_meV_per_atom": 88, "magnetic_order": "ferromagnetic", "kind_of_order_is_decided_in_this_method": false}, "notes_on_the_results": {"notes": ["The plasma frequency is 3.01 eV along c, 0.57 normal to the bc plane and 0.39 along b, with a root mean square of 1.78.", "The resistivity times λ is 30.0 × 10⁻¹⁶ Ω m² along c, 400 normal to the bc plane and 833 along b, with a harmonic mean of 81.1.", "The mean plasma frequency is 1.33 eV for the majority spin and 1.18 eV for the minority spin, which add in squares. In these sums the two spins have 0.04 and 0.20 states per eV and atom, with root-mean-square velocities of 8.44 and 3.22 × 10⁵ m/s. With one relaxation time, the current's spin polarisation is 12%, in favour of the majority spin.", "Its free electrons move almost only along one direction. Such a metal often opens a gap by a Peierls distortion, which needs a larger cell or less symmetry than the relaxation allows.", "The remaining notes are on the crystal's structure and ground state.", "The magnetic order is undecided, since no order with opposed spins was tried. DFT often gives a metal weak moments that the real one lacks, so this one's may not be real.", "Spin–orbit coupling takes the ground state's density of states at the Fermi level from 0.24 to 0.19 per eV per atom."]}, "run_times": {"this_property": ["r²SCAN single point with band energies, 19 runs (12 atoms, 245 k-points, spin-polarised): from 47 s (bands at 145 k-points) to 5.7 min (bands at 1,055 k-points) on 16 vCPUs, summing to 53 min.", "BoltzTraP2, band interpolation and Boltzmann transport, 5 runs (12 atoms): from 3 s (8 bands, 52 irreducible k-points) to 30 s (10 bands, 2,575 irreducible k-points) on 4 vCPUs (Intel Xeon), summing to 45 s.", "BoltzTraP2, band interpolation and Boltzmann transport (12 atoms, 10 bands, 7,385 irreducible k-points): 2.5 min on 32 vCPUs (AMD EPYC).", "Together these used 16 vCPU-hours."]}}